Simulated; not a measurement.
{"formula": "Tb4FeGa12", "space_group": "Im-3m", "property": "surface energy and work function", "of": {"face": "(1 0 0)", "terminations": ["Ga, with Tb4Ga2 at 0.34 Å beneath it as cut", "FeGa8, with Ga at 1.80 Å beneath it as cut"]}, "method": {"name": "r²SCAN on a slab", "program": "our DFT code", "known_error": "In our r²SCAN tests on four faces of Fe and Ni, work functions were 0.25 to 1.0 eV too low, and Fe's mean surface energy matched measurement; other magnets' are untested."}, "notes": ["The slab was started in the crystal's magnetic order, and no other was tried at the face.", "The surface stress is rough: in our test on one face of a metal, it went from 0.8 to 1.9 N/m with the mesh and the thickness.", "The moments are sizes, for each element's outermost atoms, however deep those lie. Each is within a sphere whose radius is about 0.4 of its atom's shortest bond, so a change in that bond at the face changes the value by that alone.", "The cut breaks 21.9 Tb–Ga (3.02 to 3.04 Å), 16.4 Ga–Ga (2.79 to 3.02 Å) and 1.4 Fe–Ga (2.48 Å) bonds per nm², for the two new faces together.", "The slab's two sides differ, so its energy and stress are their means, and any pair of numbers is in the order of the terminations.", "The slab is bare and stoichiometric. A learned potential (PET-OMat) chose its cut and starting positions, from which r²SCAN relaxed it, with its middle held. A reconstruction may have been missed, and no other thickness was tried.", "The remaining notes are on the crystal's structure and ground state.", "Tb is calculated as trivalent, with its 4f electrons held in the core, so their moment and levels are left out. Its PAW file is pslibrary's, regenerated with an added f projector that was set by agreement with VASP.", "r²SCAN puts the magnetic metals Cr, Fe and Co too low in energy beside many of their compounds, so one that has been made can seem unstable, most of all where that element is among its competing phases.", "r²SCAN can give a metal moments that are too large, or that the real one lacks, and can choose the wrong order."], "structure": {"cell": {"a": 8.552}, "sites": [["Tb", "8c", 0.25, 0.25, 0.25], ["Fe", "2a", 0, 0, 0], ["Ga", "12d", 0.25, 0, 0.5], ["Ga", "12e", 0.2897, 0, 0]], "relaxed_in": "r²SCAN", "starting_structure": "a measured one from the Crystallography Open Database", "slab": {"atoms": 51, "thickness_A": 12.8, "surface_cell": {"a": 8.55, "b": 8.55, "gamma": 90.0}}}, "values": {"mean_surface_energy_J_per_m2": 1.19, "work_function_eV": [3.39, 4.22], "mean_tensile_surface_stress_averaged_over_directions_N_per_m": 0.8, "outer_atoms_move_out_from_slab_middle_A": [{"Ga": -0.02}, {"Fe": -0.3, "Ga": {"least": -0.09, "greatest": 0.26}}], "moment_within_spheres_of_topmost_atoms_μB": [{"Fe": 2.38}, {"Fe": 1.86}], "their_moment_within_spheres_in_the_crystal_μB": [{"Fe": 2.39}, {"Fe": 2.39}]}, "ground_state": {"method": "r²SCAN", "program": "our DFT code", "energy_above_hull_meV_per_atom": 9, "magnetic_order_without_4f_moments": "ferromagnetic"}, "notes_on_the_results": {"notes": ["Another cut of this face gives 1.33 J/m², as the mean of its two sides."]}, "run_times": {"this_property": ["The learned potential PET-OMat, first guess at the structure, which DFT may not use (17 atoms): 8 s on 4 vCPUs (AMD EPYC).", "The learned potential PET-OMat, screening and relaxations of candidate slabs, 4 runs: from 43 s (at most 96 atoms, 1 face) to 87 s (at most 96 atoms, 6 faces) on 16 vCPUs, summing to 4.7 min.", "Our DFT code, r²SCAN relaxation in a fixed cell, 5 runs (spin-polarised, cell with vacuum): from 1.8 min (34 atoms, 25 k-points, 6 steps) to 4.6 min (68 atoms, 15 k-points, 7 steps) on 16 vCPUs, summing to 17 min.", "Our DFT code, r²SCAN single point, 9 runs (spin-polarised): from 84 s (17 atoms, 704 k-points) to 9.7 min (85 atoms, 25 k-points, cell with vacuum) on 16 vCPUs, summing to 32 min.", "Together these used 14 vCPU-hours.", "These runs were for 5 cuts of its faces together."]}}